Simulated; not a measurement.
{"formula": "C12H7Cl3", "space_group": "P-1", "property": "refractive index and optical absorption", "method": {"name": "r²SCAN+rVV10 by independent particles, moved to HSE06's gap, without excitons, local fields, phonons or spin–orbit coupling", "program": "dft", "known_error": "In our tests on three crystals of molecules or rare-gas atoms the refractive index was 6 to 9% too high, partly because their relaxed cells are denser than the measured ones."}, "notes": ["Local fields, which are strong in a molecule or a molecular ion, would lower the index most along its bonds, and can halve the birefringence.", "The onsets rest on HSE06's gap, which is too narrow in such crystals, and leave out excitons, which lower a real edge and so take back much of that error, or reverse it. In our two tests, that gap lay 0.3 and 0.4 eV above the measured edge of absorption.", "Coordinates of k are in the reciprocal axes of the conventional cell.", "The remaining notes are on the crystal's structure and ground state.", "In a crystal of molecules, the gap in r²SCAN+rVV10 was typically 35 to 45% narrower than by G₀W₀ in our tests."], "structure": {"cell": {"a": 3.771, "b": 11.356, "c": 12.99, "alpha": 109.76, "beta": 93.7, "gamma": 98.73}, "sites": [["C", "2i", -0.0053, 0.0555, 0.2018], ["C", "2i", 0.0405, 0.7055, 0.8674], ["C", "2i", 0.0447, 0.2886, 0.2373], ["C", "2i", 0.0563, 0.8243, 0.7315], ["C", "2i", 0.072, 0.0473, 0.7629], ["C", "2i", 0.0831, 0.402, 0.1078], ["C", "2i", 0.1771, 0.8101, 0.6292], ["C", "2i", 0.1922, 0.0323, 0.661], ["C", "2i", 0.2448, 0.9132, 0.5941], ["C", "2i", 0.2505, 0.3986, 0.3167], ["C", "2i", 0.2933, 0.5085, 0.1878], ["C", "2i", 0.3739, 0.5071, 0.2935], ["H", "2i", 0.015, 0.4028, 0.026], ["H", "2i", 0.0211, 0.1389, 0.8145], ["H", "2i", 0.0988, 0.0434, 0.1239], ["H", "2i", 0.2216, 0.7177, 0.5771], ["H", "2i", 0.244, 0.1133, 0.6342], ["H", "2i", 0.3224, 0.3982, 0.3986], ["H", "2i", 0.3408, 0.9002, 0.5148], ["Cl", "2i", 0.3149, 0.8312, 0.9719], ["Cl", "2i", 0.3684, 0.3621, 0.604], ["Cl", "2i", 0.4513, 0.6401, 0.1548]], "relaxed_in": "r²SCAN+rVV10", "starting_structure": "a measured one from the Crystallography Open Database"}, "values": {"refractive_index_at_long_wavelengths": 1.87, "electronic_permittivity": 3.51, "refractive_index_at_589_nm": 1.94, "refractive_index_at_589_nm_by_polarisation": {"at 12° from a": 1.64, "nearly perpendicular to the ab plane": 1.98, "at 21° from b": 2.16}, "birefringence_at_long_wavelengths": 0.444, "birefringence_at_589_nm": 0.517, "abbe_number": 18, "onset_of_direct_absorption_at_1_per_μm_eV": 4.19, "onset_above_band_gap_eV": 0.27, "onset_of_direct_absorption_at_10_per_μm_eV": 4.25, "direct_absorption_at_589_nm_per_μm": 0, "efficiency_of_an_ideal_solar_cell_0.5_μm_thick_by_direct_absorption_percent": 0.0}, "ground_state": {"method": "r²SCAN+rVV10", "program": "dft", "energy_above_hull_meV_per_atom": 193, "magnetic_order": "none"}, "notes_on_the_results": {"notes": ["Every transition is moved up by 0.67 eV, which makes the least direct gap 4.19 eV, as in HSE06. The band gap in HSE06 is 3.92 eV, and without phonons nothing is absorbed between the two.", "The transition across r²SCAN+rVV10's least direct gap, at the zone-boundary point k = (0, 0.5, −0.5), is allowed: its Kane energy 2|p|²/m is 1.74 eV, as a mean over polarisations. Another strong transition lies only 0.14 eV higher, and isn't counted.", "Some polarisation reaches 1 per μm at 4.19 eV, and at 4.45 eV all of them do, a spread of 0.26 eV. The first polarisation lies at 34° from b and the last at 8° from a, 83° apart.", "Up to 11 eV, the mean ε₂, smoothed by 0.1 eV, has peaks of 5.1 at 4.5 eV, 4.6 at 5.4 eV, 3.4 at 6.1 eV and 1.1 at 7.8 eV."]}, "run_times": {"this_property": ["HSE06 single point with band energies (44 atoms, 16 k-points, bands at 4 k-points): 21 s on 32 vCPUs (AMD EPYC).", "r²SCAN+rVV10 single point with independent-particle optics (44 atoms, 40 k-points, 20-point k-mesh for the optics, 193 bands, k·p interpolation between the k-points): 29 s on 16 vCPUs (AMD EPYC).", "r²SCAN+rVV10 single point with independent-particle optics (44 atoms, 40 k-points, 1 k-point for the optics, 71 empty bands): 24 s on 16 vCPUs (AMD EPYC).", "Together these used 25 vCPU-minutes."]}}